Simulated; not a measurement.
{"series": "Hf0.5Zr0.5O2 with n Al on cation sites, n Sc on cation sites and n anion vacancies, in a cell of 32 formula units, stress-free", "what_changes": "the number n", "about": "These values are gathered from the members' own records, and the series may have further members that aren't given here. A pair of members is compared in the methods that have both. The methods disagree on it if two put it in opposite orders, each by more than any stated margin, and it's otherwise too close to tell if one is within that margin. Signs are counted likewise. A percentage is null where the mean size is within the margin. Agreement between methods doesn't show that they're right.", "quantities": [{"quantity": "the monoclinic (P2₁/c) phase's energy over the polar phase's, in meV per formula unit"}, {"quantity": "the tetragonal (P4₂/nmc) phase's energy over the polar phase's, in meV per formula unit"}, {"quantity": "the polar phase's gap, in eV", "methods_and_checks": ["DFT, from structures that the learned potential PET-MAD proposed. Each semilocal functional has its own relaxations, and any other method is a single point on those of r²SCAN+rVV10. The gap counts a defect's level. The nearest checks against measurements follow. The HSE06 gap, against a film of Hf0.5Zr0.5O2: 6% too high on 1 value (mark 10%). This met our marks."], "agreement": {"margin": 0.03, "all methods": {"on_each_pair's_order": {"agree": 3, "disagree": 0}}, "r²SCAN against r²SCAN+rVV10": {"on_each_pair's_order": {"agree": 3, "disagree": 0}, "mean_difference": 0.0533, "mean_absolute_difference_as_percent_of_the_mean_size": 1.3}, "PBEsol against r²SCAN+rVV10": {"on_each_pair's_order": {"agree": 3, "disagree": 0}, "mean_difference": -0.477, "mean_absolute_difference_as_percent_of_the_mean_size": 11.3}, "LDA against r²SCAN+rVV10": {"on_each_pair's_order": {"agree": 3, "disagree": 0}, "mean_difference": -0.497, "mean_absolute_difference_as_percent_of_the_mean_size": 11.8}, "HSE06 against r²SCAN+rVV10": {"on_each_pair's_order": {"agree": 3, "disagree": 0}, "mean_difference": 1.15, "mean_absolute_difference_as_percent_of_the_mean_size": 27.1}}}, {"quantity": "the barrier to uniform reversal by the tetragonal structure, in meV per formula unit"}, {"quantity": "the barrier to uniform reversal across the cation planes, in meV per formula unit"}, {"quantity": "the barrier on the lowest free path found, in meV per formula unit"}, {"quantity": "the polarisation that reverses by the tetragonal structure, in μC/cm²", "methods_and_checks": ["DFT, from structures that the learned potential PET-MAD proposed. Each semilocal functional has its own relaxations, and any other method is a single point on those of r²SCAN+rVV10. The nearest checks against measurements follow, for r²SCAN+rVV10. The polarisation by the tetragonal route, against spontaneous ones inferred from Y-doped HfO2 films: 12% off on 3 values (mark 20%). This met our marks. That polarisation, against √3 times the remanent one of (111) HfO2 films with Ce, Y or Zr: 2.1 times as large on 5 values (mark 20%); the changes are 46% off; 2 of 2 go the right way. This missed our marks. A remanent value counts only the part of a film that is polar and switches."], "agreement": {"margin": 0.3, "all methods": {"on_each_pair's_order": {"agree": 3, "disagree": 0}}, "r²SCAN against r²SCAN+rVV10": {"on_each_pair's_order": {"agree": 3, "disagree": 0}, "mean_difference": -2.0, "mean_absolute_difference_as_percent_of_the_mean_size": 4.1}, "PBEsol against r²SCAN+rVV10": {"on_each_pair's_order": {"agree": 3, "disagree": 0}, "mean_difference": 0.867, "mean_absolute_difference_as_percent_of_the_mean_size": 1.8}, "LDA against r²SCAN+rVV10": {"on_each_pair's_order": {"agree": 3, "disagree": 0}, "mean_difference": 3.0, "mean_absolute_difference_as_percent_of_the_mean_size": 6.2}}}, {"quantity": "the polarisation that reverses across the cation planes, in μC/cm²", "methods_and_checks": ["DFT, from structures that the learned potential PET-MAD proposed. Each semilocal functional has its own relaxations, and any other method is a single point on those of r²SCAN+rVV10. The nearest checks against measurements follow, for r²SCAN+rVV10. The polarisation by the tetragonal route, against spontaneous ones inferred from Y-doped HfO2 films: 12% off on 3 values (mark 20%). This met our marks. That polarisation, against √3 times the remanent one of (111) HfO2 films with Ce, Y or Zr: 2.1 times as large on 5 values (mark 20%); the changes are 46% off; 2 of 2 go the right way. This missed our marks. A remanent value counts only the part of a film that is polar and switches."], "agreement": {"margin": 0.3, "all methods": {"on_each_pair's_order": {"agree": 3, "disagree": 0}}, "r²SCAN against r²SCAN+rVV10": {"on_each_pair's_order": {"agree": 3, "disagree": 0}, "mean_difference": 1.27, "mean_absolute_difference_as_percent_of_the_mean_size": 1.8}, "PBEsol against r²SCAN+rVV10": {"on_each_pair's_order": {"agree": 3, "disagree": 0}, "mean_difference": -0.4, "mean_absolute_difference_as_percent_of_the_mean_size": 0.6}, "LDA against r²SCAN+rVV10": {"on_each_pair's_order": {"agree": 3, "disagree": 0}, "mean_difference": -0.567, "mean_absolute_difference_as_percent_of_the_mean_size": 0.8}}}]}